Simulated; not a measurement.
{"material": "amorphous SiO₂/largely crystalline HfO₂ with an oxide layer of 50% Ba and 50% Rb", "family": "dipole layers between amorphous silica and largely crystalline hafnia", "design": {"dopant": "Ba", "codopant": "Rb", "share": 50}, "added_cations_1e14_per_cm2": {"Ba": 3.63, "Rb": 3.63}, "method": "Learned potentials made this structure. NEP89 quenched the two films, and PET-MAD relaxed them, and then, with every mass set to 25 u, melted the middle of the stack at 5000 K, held it at 3200 K for 4.5 ps, cooled it to 1400 K in 9 ps and then to 100 K, and relaxed it. r²SCAN at 500 eV (PAW, Γ point, dipole correction) then relaxed it for up to 12 steps, towards 0.12 eV/Å. Atoms tagged 0 stayed where the potentials put them, and those tagged 2 moved as one body. The undoped stacks' and crystalline oxides' values were calculated beforehand in the DFT code, with the same PAW files. A threshold shift is the vacuum step of a blank, which is the same stack with a layer of HfO₂, less this stack's.", "check_against_measurements": "This method missed its check: for six elements, differences between mean shifts were 0.32 V off, where 0.25 was allowed and predicting no change gives 0.44. That supports a large change's direction, and not its size. The other quantities are unchecked. No measured shift was compared for Ba. No measured shift was compared for Rb.", "limits": "There is no silicon channel, gate metal or fixed charge, and the layer was put at the interface by hand. The potentials have no explicit long-range electrostatics. PET-MAD's energies favour large dipoles more than r²SCAN's do, so it probably exaggerates differences between layers. The slab's free faces can set its gap. The melt's height is fixed by an assumed volume for each oxide, which the added thickness mostly repeats.", "note": "This is one small glass. Its step scatters from glass to glass by 0.6 to 1.2 V, depending on the layer, so only the mean of many is a prediction. A state's shares are as the DFT code divides it among the atoms, and another division would give other shares.", "zero_of_the_shifts": "The blank only adds HfO₂ to HfO₂, which should shift nothing, yet its vacuum step lies 0.26 ± 0.05 V from that of the stack with no layer, for an unknown cause. So the zero of these shifts is unsure by about that much, and those from the blank were mostly more negative than the measured ones.", "threshold_shift_of_all_cells_V": {"mean": -1.64, "standard_error": 0.106, "cells": 126, "mean_from_the_stack_with_no_layer": -1.378}, "r2SCAN": {"vacuum_step_hafnia_less_silica_eV": -0.842, "slab_gap_eV": 4.287, "highest_filled_state_shares": {"Si": 0.05, "O": 0.93, "Hf": 0.0, "Ba": 0.0, "Rb": 0.02}, "lowest_empty_state_shares": {"Si": 0.0, "O": 0.4, "Hf": 0.6, "Ba": 0.0, "Rb": 0.0}, "threshold_shift_V": -0.53, "largest_force_left_eV_per_angstrom": 0.093, "dopants": {"Ba": {"effective_coordination_number": 4.6, "oxygen_bond_angstrom": 2.652, "share_of_its_oxygens_on_Si": 0.44, "share_of_its_oxygens_on_Hf": 0.56}, "Rb": {"effective_coordination_number": 5.35, "oxygen_bond_angstrom": 2.884, "share_of_its_oxygens_on_Si": 0.75, "share_of_its_oxygens_on_Hf": 0.3}}, "Si_O_Si_bridges": 43, "oxygens_on_one_Si": 10, "O_O_bonds": 0}, "structure_from_the_learned_potentials": {"cell_angstrom": [10.5, 10.5, 30.0], "elements": "Si Si Si O Si O Si O O O O Si Si Si Si O O Si O Si Si O O Si O Si O O Si O O Si O Si O Si Si O Si Si Si O O O O O O O O Si O O O O Si O O O O O O O O O O O O O O O O O O Hf Hf O O O O O O O O O Hf O O O O O O O O Hf O O O Hf O Hf O O Hf O Hf Hf Hf O O O Hf O O Hf Hf O O Hf O O Hf Hf O O O Hf Hf O O Hf Hf O Hf O O O O Hf Hf O O Hf O O O Ba O Rb O Ba O O Ba Ba Rb O Rb Rb", "tags": "10111100011101110101110110100110100001000111000001010100100100000101011121111211211122212221211122121122112222222211222211212111121121211212122111111111111111", "positions_angstrom": [[2.192, 0.597, 11.565], [4.583, 10.281, 6.397], [5.561, 7.397, 11.418], [0.646, 0.819, 11.258], [7.306, 0.694, 16.733], [9.152, 7.026, 10.997], [7.96, 3.932, 8.782], [3.571, 0.845, 5.639], [2.392, 4.998, 7.901], [1.965, 5.584, 12.317], [5.913, 7.018, 9.899], [8.351, 6.806, 12.442], [2.43, 1.911, 6.156], [4.158, 1.728, 13.205], [4.893, 3.109, 10.702], [2.991, 0.803, 10.166], [4.439, 0.126, 8.0], [3.222, 5.576, 11.406], [9.932, 1.533, 7.655], [7.666, 3.838, 11.683], [9.913, 10.277, 10.955], [4.856, 8.838, 11.697], [4.771, 2.489, 9.177], [3.94, 9.252, 12.992], [6.192, 3.999, 10.973], [3.667, 1.329, 8.801], [3.133, 6.387, 9.975], [2.744, 3.464, 5.727], [8.448, 7.494, 6.953], [8.469, 1.337, 15.857], [2.616, 1.729, 12.668], [3.612, 7.319, 6.684], [4.608, 6.23, 12.016], [7.721, 10.218, 6.215], [0.664, 5.128, 6.035], [2.115, 6.365, 8.732], [6.062, 6.389, 8.422], [7.943, 2.633, 12.642], [2.249, 4.91, 6.276], [8.604, 1.15, 8.509], [9.87, 1.815, 6.051], [3.591, 4.014, 10.966], [6.799, 9.759, 16.149], [0.088, 9.04, 10.106], [9.361, 3.34, 5.714], [0.924, 1.578, 5.586], [7.606, 2.42, 8.324], [9.434, 7.773, 8.231], [8.337, 8.736, 5.913], [10.028, 7.566, 9.728], [4.711, 6.505, 7.562], [5.029, 1.941, 11.842], [7.852, 10.403, 7.828], [9.228, 9.763, 12.26], [9.651, 4.77, 6.457], [9.295, 4.494, 8.03], [0.66, 6.433, 9.431], [6.132, 10.405, 5.87], [3.072, 6.178, 5.627], [7.985, 5.206, 12.495], [4.128, 8.732, 6.097], [7.008, 7.414, 7.647], [8.808, 6.131, 6.123], [6.715, 4.896, 8.412], [2.352, 7.602, 7.693], [2.51, 9.674, 12.275], [8.712, 0.802, 5.472], [4.542, 0.178, 13.637], [2.51, 1.845, 7.783], [8.957, 0.734, 10.011], [6.9, 7.552, 12.306], [8.544, 3.901, 10.293], [8.629, 1.639, 24.455], [3.401, 7.036, 20.374], [0.593, 8.319, 18.946], [7.289, 1.403, 20.656], [10.029, 9.95, 18.608], [8.599, 3.39, 22.5], [5.926, 1.705, 16.89], [4.184, 5.111, 20.756], [0.944, 8.625, 24.528], [4.065, 6.538, 18.505], [1.859, 4.112, 18.978], [9.474, 3.4, 18.738], [4.753, 5.127, 22.985], [8.632, 8.631, 24.464], [8.596, 10.378, 22.508], [4.514, 8.605, 20.922], [5.873, 3.38, 22.688], [3.383, 1.631, 24.467], [8.602, 6.889, 22.499], [4.623, 1.744, 20.86], [0.629, 6.883, 22.699], [3.19, 3.234, 20.256], [7.628, 0.628, 18.357], [9.495, 5.085, 20.84], [3.385, 8.622, 24.455], [7.343, 6.88, 24.081], [2.843, 1.399, 16.543], [10.009, 5.135, 22.986], [4.435, 3.206, 18.574], [6.731, 6.15, 19.927], [7.338, 3.385, 24.081], [3.35, 6.86, 22.507], [8.288, 7.162, 20.461], [3.452, 10.442, 20.38], [10.009, 8.63, 22.998], [3.344, 10.384, 22.51], [3.344, 3.371, 22.501], [3.383, 5.118, 24.461], [10.01, 1.632, 22.993], [0.942, 1.633, 24.523], [0.94, 5.133, 24.519], [7.34, 10.382, 24.089], [8.682, 10.372, 20.197], [1.694, 7.814, 17.25], [0.621, 3.382, 22.702], [2.094, 10.378, 24.098], [6.194, 8.628, 24.512], [0.622, 10.38, 22.715], [8.46, 3.106, 20.45], [5.712, 5.141, 18.643], [6.188, 5.131, 24.51], [2.206, 1.49, 19.978], [8.63, 5.139, 24.452], [2.315, 5.856, 17.504], [5.938, 1.638, 19.152], [4.505, 2.713, 14.408], [6.822, 3.528, 19.314], [2.092, 6.874, 24.092], [10.485, 5.049, 19.017], [7.415, 8.862, 20.147], [4.752, 1.632, 22.991], [9.933, 8.617, 20.855], [6.19, 1.638, 24.514], [9.809, 1.606, 20.839], [9.469, 6.926, 18.774], [4.761, 8.626, 22.988], [4.141, 2.745, 16.442], [5.868, 10.381, 22.704], [3.402, 4.638, 16.387], [2.093, 3.378, 24.09], [5.875, 6.877, 22.69], [1.527, 6.472, 19.613], [6.555, 5.601, 16.987], [0.545, 1.643, 17.791], [8.92, 7.129, 13.892], [5.17, 5.67, 14.521], [4.653, 0.085, 18.838], [4.058, 9.481, 16.55], [3.816, 8.257, 14.203], [2.251, 8.918, 19.86], [8.178, 7.506, 16.411], [7.435, 0.321, 13.473], [1.057, 7.649, 13.745], [0.436, 5.326, 17.073], [8.999, 3.949, 14.976], [0.752, 3.605, 10.49]]}, "structure_after_r2SCAN": {"cell_angstrom": [10.5, 10.5, 30.0], "elements": "Si Si Si O Si O Si O O O O Si Si Si Si O O Si O Si Si O O Si O Si O O Si O O Si O Si O Si Si O Si Si Si O O O O O O O O Si O O O O Si O O O O O O O O O O O O O O O O O O Hf Hf O O O O O O O O O Hf O O O O O O O O Hf O O O Hf O Hf O O Hf O Hf Hf Hf O O O Hf O O Hf Hf O O Hf O O Hf Hf O O O Hf Hf O O Hf Hf O Hf O O O O Hf Hf O O Hf O O O Ba O Rb O Ba O O Ba Ba Rb O Rb Rb", "tags": "10111100011101110101110110100110100001000111000001010100100100000101011121111211211122212221211122121122112222222211222211212111121121211212122111111111111111", "positions_angstrom": [[2.17, 0.583, 11.54], [4.583, 10.281, 6.397], [5.57, 7.411, 11.393], [0.624, 0.819, 11.262], [7.301, 0.624, 16.563], [9.143, 7.021, 10.964], [7.96, 3.932, 8.782], [3.571, 0.845, 5.639], [2.392, 4.998, 7.901], [1.99, 5.625, 12.306], [5.938, 7.014, 9.89], [8.35, 6.83, 12.412], [2.43, 1.911, 6.156], [4.165, 1.695, 13.133], [4.885, 3.116, 10.689], [2.971, 0.791, 10.147], [4.439, 0.126, 8.0], [3.241, 5.593, 11.389], [9.932, 1.533, 7.655], [7.648, 3.862, 11.682], [9.91, 10.266, 10.938], [4.843, 8.847, 11.608], [4.771, 2.489, 9.177], [3.929, 9.227, 12.911], [6.172, 4.01, 10.983], [3.667, 1.329, 8.801], [3.149, 6.392, 9.957], [2.744, 3.464, 5.727], [8.448, 7.494, 6.953], [8.486, 1.213, 15.683], [2.61, 1.712, 12.64], [3.612, 7.319, 6.684], [4.63, 6.237, 11.983], [7.721, 10.218, 6.215], [0.664, 5.128, 6.035], [2.115, 6.365, 8.732], [6.062, 6.389, 8.422], [7.932, 2.652, 12.628], [2.249, 4.91, 6.276], [8.604, 1.15, 8.509], [9.87, 1.815, 6.051], [3.585, 4.02, 10.966], [6.742, 9.711, 15.982], [0.097, 9.049, 10.077], [9.361, 3.34, 5.714], [0.924, 1.578, 5.586], [7.606, 2.42, 8.324], [9.434, 7.773, 8.231], [8.337, 8.736, 5.913], [10.037, 7.571, 9.718], [4.711, 6.505, 7.562], [5.027, 1.899, 11.768], [7.852, 10.403, 7.828], [9.228, 9.716, 12.228], [9.651, 4.77, 6.457], [9.295, 4.494, 8.03], [0.668, 6.436, 9.438], [6.132, 10.405, 5.87], [3.072, 6.178, 5.627], [7.95, 5.238, 12.48], [4.128, 8.732, 6.097], [7.008, 7.414, 7.647], [8.808, 6.131, 6.123], [6.715, 4.896, 8.412], [2.352, 7.602, 7.693], [2.488, 9.649, 12.225], [8.712, 0.802, 5.472], [4.527, 0.146, 13.563], [2.51, 1.845, 7.783], [8.939, 0.727, 10.013], [6.905, 7.593, 12.279], [8.526, 3.914, 10.295], [8.64, 1.582, 24.233], [3.407, 6.98, 20.153], [0.61, 8.261, 18.708], [7.319, 1.345, 20.46], [10.041, 9.88, 18.358], [8.61, 3.332, 22.279], [5.972, 1.681, 16.722], [4.217, 5.056, 20.534], [0.955, 8.568, 24.306], [4.081, 6.477, 18.29], [1.881, 4.067, 18.786], [9.487, 3.347, 18.504], [4.764, 5.07, 22.763], [8.643, 8.574, 24.242], [8.607, 10.321, 22.287], [4.514, 8.544, 20.702], [5.884, 3.323, 22.466], [3.394, 1.574, 24.245], [8.612, 6.832, 22.277], [4.64, 1.686, 20.653], [0.64, 6.826, 22.477], [3.199, 3.168, 20.056], [7.647, 0.548, 18.173], [9.526, 5.023, 20.618], [3.395, 8.565, 24.233], [7.354, 6.823, 23.859], [2.864, 1.332, 16.335], [10.02, 5.078, 22.764], [4.449, 3.144, 18.393], [6.771, 6.095, 19.728], [7.348, 3.327, 23.859], [3.36, 6.803, 22.285], [8.332, 7.099, 20.242], [3.47, 10.381, 20.162], [10.02, 8.573, 22.776], [3.354, 10.327, 22.288], [3.355, 3.314, 22.279], [3.393, 5.061, 24.239], [10.02, 1.575, 22.771], [0.953, 1.576, 24.301], [0.95, 5.076, 24.297], [7.351, 10.325, 23.867], [8.705, 10.31, 19.974], [1.695, 7.75, 17.006], [0.632, 3.325, 22.48], [2.104, 10.321, 23.876], [6.204, 8.571, 24.291], [0.633, 10.323, 22.493], [8.493, 3.052, 20.232], [5.728, 5.074, 18.482], [6.199, 5.074, 24.288], [2.232, 1.436, 19.756], [8.64, 5.082, 24.23], [2.336, 5.795, 17.28], [5.966, 1.588, 18.977], [4.579, 2.697, 14.289], [6.846, 3.468, 19.122], [2.103, 6.817, 23.87], [10.512, 4.987, 18.79], [7.455, 8.79, 19.91], [4.763, 1.575, 22.769], [9.972, 8.563, 20.626], [6.201, 1.58, 24.292], [9.834, 1.548, 20.606], [9.493, 6.861, 18.547], [4.771, 8.569, 22.766], [4.16, 2.68, 16.301], [5.879, 10.324, 22.482], [3.414, 4.56, 16.188], [2.104, 3.321, 23.868], [5.886, 6.82, 22.468], [1.542, 6.433, 19.387], [6.588, 5.532, 16.837], [0.558, 1.576, 17.555], [8.941, 7.154, 13.846], [5.251, 5.599, 14.425], [4.689, 0.035, 18.638], [4.046, 9.382, 16.436], [3.84, 8.198, 14.091], [2.298, 8.877, 19.555], [8.155, 7.538, 16.29], [7.398, 0.307, 13.351], [1.068, 7.625, 13.799], [0.467, 5.246, 16.854], [8.767, 3.91, 15.136], [0.686, 3.664, 10.768]]}, "run_times": ["melt and quench of 2 cells with the learned potential PET-MAD, 64 runs (158 atoms): 2,030 to 7,822 s each on 4 vCPUs (AMD EPYC, Intel Xeon).", "r²SCAN relaxation, 126 runs (158 atoms): 132 to 1,208 s each on 16 vCPUs (AMD EPYC, Intel Xeon).", "HSE06 single point, 4 runs (158 atoms): 403 to 913 s each on 16 vCPUs (AMD EPYC, Intel Xeon)."]}